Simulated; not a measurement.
{"formula": "Co2Ir", "space_group": "C2/m", "property": "magnetic moments under pressure", "method": {"name": "r²SCAN, from cells of slightly less and more volume with the shape and atoms relaxed, at 0 K", "program": "dft", "known_error": "In our tests of r²SCAN on three strongly magnetic metals, the net moment's fall with pressure was within 12% of the measured one in two of them, but three times too small in YFe₂, and in 29 crystals whose d ln m/d ln V was 1 or more, another meta-GGA found no magnetic order in half, and typically differed by a factor of two in the rest."}, "notes": ["The values leave out spin–orbit coupling.", "The remaining notes are on the crystal's structure and ground state.", "r²SCAN puts the magnetic metals Cr, Fe and Co too low in energy beside many of their compounds, so one that has been made can seem unstable, most of all where that element is among its competing phases.", "r²SCAN can give a metal moments that are too large, or that the real one lacks, and can choose the wrong order."], "caution": "Some of these results are doubtful; see the notes after them.", "values": {"log_moment_slope_with_log_volume": null, "hydrostatic_bulk_modulus_GPa": null}, "structure": {"cell": {"a": 9.321, "b": 2.661, "c": 6.126, "beta": 106.24}, "sites": [["Co", "4i", 0.0285, 0, 0.2765], ["Co", "4i", 0.3602, 0, 0.9695], ["Ir", "4i", 0.3154, 0, 0.3668]], "relaxed_in": "r²SCAN", "starting_structure": "a calculated one from the Alexandria database"}, "ground_state": {"method": "r²SCAN", "program": "dft", "energy_above_hull_meV_per_atom": 19, "magnetic_order": "ferromagnetic"}, "notes_on_the_results": {"notes": ["Under pressure the cell's shape doesn't follow smoothly, so the numbers that follow may be far off, and don't count as results. With 2% less and more volume (steps of 0.02 in ln V), and the shape and atoms relaxed, in the same magnetic order, the pressure changes by +5.32 and −4.88 GPa, which is a bulk modulus of 255 GPa. Each 1% of volume changes a by 0.47%, b by 0.18% and c by 0.28%, and the angles too. The integral of the spin density's size, which is 1.67 μB per atom, changes by −1.08% when squeezed and by +1.08% when stretched, so d ln m/d ln V is 0.54. The net moment changes by −0.034 and +0.035 μB per formula unit.", "Its elastic constants didn't settle whether the structure is mechanically stable, and these results are for it with its symmetry kept."]}, "run_times": {"this_property": ["r²SCAN relaxation in a fixed cell, 9 runs (6 atoms, 1,152 k-points, spin-polarised): from 25 s to 75 s (both of those: 4 steps) on 16 vCPUs, summing to 6.9 min."]}}